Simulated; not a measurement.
{"formula": "Zn3Al2Te6", "space_group": "R3", "property": "lattice thermal conductivity", "of": {"temperature_K": 300}, "method": {"name": "the phonons' Boltzmann equation with three-phonon, four-phonon and isotope scattering, and wave-like tunnelling between branches, on forces from r²SCAN+rVV10", "program": "The DFT code, phono3py 4.13 and FourPhonon 1.3, with our own scripts for the force constants", "known_error": "In our test of r²SCAN near 300 K on 44 crystals that are bonded in three dimensions, it lay typically 13% above single crystals' measured values and 50% above polycrystals', and one in ten was off by a factor of 2."}, "notes": ["The crystal is taken as perfectly ordered, and any mixing of its elements on one kind of site, as in a solid solution, would usually lower the conductivity, and greatly if their masses differ widely.", "The conductivity is a mean over directions, for the perfect lattice as it is at 0 K, whether or not that survives to this temperature.", "The force constants were fitted to the forces in 128 randomly displaced supercells, with Born charges found by perturbation theory with r²SCAN.", "The strongest bonds set the cubic forces' share, which says little of a loosely held atom.", "The carriers' medians are weighted by the heat that each mode carries, and that of the free path needn't be the product of the other two. These medians follow whichever modes still carry the heat, so more scattering can raise them.", "Branches are counted from the lowest at each wavevector.", "The phonons' mesh has 729 wavevectors, and a listed mode's share of the heat is that of all its equivalent wavevectors together. The modes nearest Γ also stand for the longer waves that the mesh misses, so their shares, and those of the lowest frequencies, depend on the mesh.", "Tunnelling between branches is in the conductivity, and is left out of the shares of the heat and of the medians.", "An element's sites are numbered in the order in which the structure lists them.", "Wavevectors q are in the reciprocal axes of the conventional cell.", "The values leave out spin–orbit coupling.", "The remaining notes are on the crystal's structure and ground state.", "The gap in r²SCAN+rVV10 is typically 20 to 30% too narrow, by our tests.", "With spin–orbit coupling a gap in r²SCAN+rVV10 is usually too narrow, so it needn't be nearer the real one than the gap without."], "values": {"conductivity_W_per_m_K": 4.7, "conductivity_by_axis_W_per_m_K": {"a": 4.6, "b": 4.6, "c": 5.0}, "isotopically_pure_conductivity_W_per_m_K": 4.8, "conductivity_in_100_nm_grains_W_per_m_K": 2.3, "frequency_below_which_heat_is_carried_in_100_nm_grains_cm-1": {"50%": 39, "90%": 80}, "percent_of_heat_by_the_lowest_three_branches_in_100_nm_grains": 67, "lattice_thermal_diffusivity_mm2_per_s": 3.6, "isochoric_heat_capacity_MJ_per_m3_K": 1.32, "heat_carriers": {"median_free_path_nm": 120, "median_speed_km_per_s": 1.8, "median_lifetime_ps": 64, "percent_of_heat_capacity_that_carries_half_the_heat": 0.75}, "frequency_below_which_heat_is_carried_cm-1": {"50%": 28, "90%": 65}, "percent_of_heat_by_frequency_cm-1": {"0 to 20": 25, "20 to 30": 30, "30 to 40": 18, "40 to 50": 12, "50 to 60": 4, "60 to 70": 4, "70 to 80": 3, "80 to 90": 2, "over 90": 3}, "percent_of_heat_by_branch": {"1": 31, "2": 30, "3": 21, "4": 3, "5": 1, "6": 1, "7 to 33": 12}, "modes_that_carry_the_most_heat": [{"branch": 1, "at": "q = (1/9, 0, 0)", "equivalent_wavevectors": 6, "frequency_cm-1": 11, "speed_km_per_s": 2.0, "lifetime_ps": 310, "percent_of_heat": 5.0}, {"branch": 2, "at": "q = (1/9, 0, 0)", "equivalent_wavevectors": 6, "frequency_cm-1": 12, "speed_km_per_s": 1.9, "lifetime_ps": 330, "percent_of_heat": 5.0}, {"branch": 3, "at": "q = (1/9, 0, 0)", "equivalent_wavevectors": 6, "frequency_cm-1": 20, "speed_km_per_s": 3.4, "lifetime_ps": 100, "percent_of_heat": 4.9}, {"branch": 3, "at": "q = (1/9, 0, 1/3)", "equivalent_wavevectors": 6, "frequency_cm-1": 28, "speed_km_per_s": 3.4, "lifetime_ps": 81, "percent_of_heat": 3.3}, {"branch": 3, "at": "q = (0, 1/9, 1/3)", "equivalent_wavevectors": 6, "frequency_cm-1": 28, "speed_km_per_s": 3.4, "lifetime_ps": 79, "percent_of_heat": 3.2}, {"branch": 1, "at": "q = (1/9, 0, 1/3)", "equivalent_wavevectors": 6, "frequency_cm-1": 15, "speed_km_per_s": 1.9, "lifetime_ps": 180, "percent_of_heat": 2.4}, {"branch": 1, "at": "q = (0, 1/9, 1/3)", "equivalent_wavevectors": 6, "frequency_cm-1": 15, "speed_km_per_s": 1.9, "lifetime_ps": 160, "percent_of_heat": 2.1}, {"branch": 3, "at": "q = (0, 0, 1/3)", "equivalent_wavevectors": 2, "frequency_cm-1": 22, "speed_km_per_s": 4.1, "lifetime_ps": 88, "percent_of_heat": 2.0}], "heat_capacity_weighted_anharmonic_linewidth_percent_of_frequency": 1.3, "cubic_forces_at_classical_thermal_displacements_percent_of_harmonic": 20, "four_phonon_percent_of_heat_carrying_phonons_scattering": 9, "tunnelling_percent_of_conductivity": 2}, "structure": {"cell": {"a": 7.369, "c": 20.896}, "sites": [["Zn", "9b", 0.0055, 0.3155, 0], ["Al", "3a", 0, 0, 0.1639], ["Al", "3a", 0, 0, 0.4994], ["Te", "3a", 0, 0, 0.2908], ["Te", "3a", 0, 0, 0.6264], ["Te", "3a", 0, 0, 0.9464], ["Te", "9b", 0.0126, 0.3449, 0.4595]], "relaxed_in": "r²SCAN+rVV10", "starting_structure": "a calculated one, made by putting other elements into a structure from the Materials Project or the Crystallography Open Database and relaxing it with the learned potential PET-OMat"}, "ground_state": {"method": "r²SCAN+rVV10", "program": "dft", "energy_above_hull_meV_per_atom": 19, "magnetic_order": "none"}, "notes_on_the_results": {"notes": ["The conductivity would be 10% higher without four-phonon scattering, and 1% lower in the relaxation-time approximation.", "Our own correction for the longest sound waves, which phono3py's mesh samples poorly, gives 15% of the conductivity.", "The grains' walls are taken to scatter every phonon. The conductivity in grains includes 0.08 W/(m K) of tunnelling, which was calculated again with the walls' scattering added to the modes' widths.", "By the fitted force constants, the lowest optical mode at Γ is 44 cm⁻¹, moving the atoms mostly perpendicular to c, with 76% of its kinetic energy on Te (50% on Te4 and 14% on Te3) and 18% on Zn; and the lowest mode of the waves that double the cell, at q = (0, 0, 3/2), is 34 cm⁻¹, moving the atoms mostly perpendicular to c, with 65% of its kinetic energy on Te (23% on Te3 and 20% on Te2) and 35% on Zn. Under 40 cm⁻¹ the fit can be off by tens of cm⁻¹, and can hide a weak instability. A mode can be low because its atoms are heavy, so these shares needn't show which atom is held most loosely.", "A separate calculation of its harmonic spectrum, by frozen waves, found no imaginary mode at its own wavevectors."]}, "run_times": {"this_property": ["Drawing of randomly displaced supercells: 2 s on 4 vCPUs (Intel Xeon).", "r²SCAN+rVV10 single point, 132 runs: from 7 s (33 atoms, 6 k-points) to 29 s (55 atoms, 9 k-points) on 16 vCPUs (AMD EPYC), summing to 32 min.", "r²SCAN DFPT permittivity and Born charges with their ground state (11 atoms, 4×4×4 k-mesh, further k-points of its own for the field's response): 49 s on 16 vCPUs (AMD EPYC).", "phono3py and FourPhonon, phonon Boltzmann transport with three-phonon scattering and randomly sampled four-phonon processes, after a fit of force constants to given forces (11 atoms, 729 three-phonon q-points): 4.1 min on 16 vCPUs (AMD EPYC).", "Together these used 9.7 vCPU-hours."]}}